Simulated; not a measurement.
{"formula": "Sc5HfZr2", "space_group": "Pbam", "property": "electric field gradients and quadrupole couplings", "method": {"name": "r²SCAN", "program": "dft", "known_error": "In our tests on 74 crystals, 83 quadrupole couplings of various elements lay typically 10% from the measured ones, and within 25% four times in five, though small ones can be far off."}, "notes": ["The gradients are for atoms at rest. Vzz is the tensor's principal value of largest size. A coupling is the size of eQVzz/h, for the isotope's tabulated quadrupole moment Q (Stone, IAEA, INDC(NDS)-0833, 2021). A site's number counts its element's sites in the structure's order.", "Spin–orbit coupling is left out, which can move the gradients at and beside Hf. In our tests it moved some heavy elements' by next to nothing, and Bi's in Bi₂Se₃ by over half."], "caution": "Some of these results are doubtful; see the notes after them.", "structure": {"cell": {"a": 6.476, "b": 12.963, "c": 4.548}, "sites": [["Sc", "2a", 0, 0, 0], ["Sc", "4g", 0.003, 0.2538, 0], ["Sc", "4h", 0.2476, 0.3779, 0.5], ["Hf", "2c", 0, 0.5, 0], ["Zr", "4h", 0.238, 0.619, 0.5]], "relaxed_in": "r²SCAN", "starting_structure": "a calculated one from the Alexandria database"}, "values": {"sites": {"Sc1": {"Vzz_1e21_V_per_m2": -2.08, "asymmetry": 0.56, "Vzz_axis": "along a (towards a neighbouring Hf)", "isotope": "45Sc", "quadrupole_coupling_size_MHz": 11.1, "highest_NQR_line_MHz": 2.29}, "Sc2": {"Vzz_1e21_V_per_m2": -1.12, "asymmetry": 0.84, "Vzz_axis": "along b (along its bonds to Hf and Sc)", "isotope": "45Sc", "quadrupole_coupling_size_MHz": 5.97, "highest_NQR_line_MHz": 1.18}, "Sc3": {"Vzz_1e21_V_per_m2": 0.88, "asymmetry": 0.26, "Vzz_axis": "at 45° to its shortest bond (to Zr)", "isotope": "45Sc", "quadrupole_coupling_size_MHz": 4.7, "highest_NQR_line_MHz": 1.0}, "Hf": {"Vzz_1e21_V_per_m2": -2.41, "asymmetry": 0.54, "isotope": "177Hf", "quadrupole_coupling_size_MHz": 196, "highest_NQR_line_MHz": 40.7}, "Zr": {"Vzz_1e21_V_per_m2": 1.98, "asymmetry": 0.17, "isotope": "91Zr", "quadrupole_coupling_size_MHz": 8.41, "highest_NQR_line_MHz": 2.51}}}, "ground_state": {"method": "r²SCAN", "program": "dft", "energy_above_hull_meV_per_atom": 85, "magnetic_order": "none"}, "notes_on_the_results": {"notes": ["At Hf and Zr, a coarser mesh of k-points may change the gradient by up to a quarter, or by 0.04 × 10²¹ V/m² where it is small.", "Where the asymmetry is near 1, Vzz's sign and axis say little."]}, "run_times": {"this_property": ["r²SCAN single point with electric field gradients, 2 runs (16 atoms): 25 s (240 k-points) and 31 s (512 k-points) on 16 vCPUs."]}}